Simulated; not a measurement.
{"formula": "Y3CoNi", "space_group": "C2/m", "property": "plasma frequency and Fermi velocity", "method": {"name": "r²SCAN", "program": "The DFT code and BoltzTraP2 26.3.1", "known_error": "In our tests on 28 metals, its plasma frequencies missed the measured ones by 13% in the median and were mostly too high, most of all in the magnets Fe and FeSn, at 1.7 and 2.6 times the measured."}, "notes": ["BoltzTraP2 interpolated the bands from 918 irreducible k-points. The sums over the Fermi surface are at 300 K, without spin–orbit coupling. The plasma frequency is Drude's, unscreened. All electrons are taken to have one mean free path λ, which isn't calculated. Correlations that make electrons heavier are left out.", "These are the figures of the magnetic order that is given, and can change much with that order.", "The remaining notes are on the crystal's structure and ground state.", "r²SCAN puts the magnetic metals Cr, Fe and Co too low in energy beside many of their compounds, so one that has been made can seem unstable, most of all where that element is among its competing phases.", "r²SCAN can give a metal moments that are too large, or that the real one lacks, and can choose the wrong order."], "values": {"plasma_frequency_eV": 1.82, "rms_fermi_velocity_1e5_m_per_s": 1.93, "resistivity_times_mean_free_path_1e-16_ohm_m2": 32.0, "lowest_plasma_frequency_eV": 1.19, "highest_plasma_frequency_eV": 2.32, "resistivity_times_mean_free_path_along_best_axis_1e-16_ohm_m2": 20.1, "resistivity_times_mean_free_path_along_worst_axis_1e-16_ohm_m2": 62.1}, "structure": {"cell": {"a": 13.293, "b": 3.707, "c": 9.646, "beta": 105.93}, "sites": [["Y", "4i", 0.099, 0, 0.1768], ["Y", "4i", 0.3561, 0, 0.1348], ["Y", "4i", 0.3682, 0, 0.5053], ["Co", "4i", 0.2399, 0, 0.7226], ["Ni", "4i", 0.0384, 0, 0.638]], "relaxed_in": "r²SCAN", "starting_structure": "a guess, made by putting other elements into another crystal's structure, and relaxing or resizing it with learned potentials"}, "ground_state": {"method": "r²SCAN", "program": "dft", "energy_above_hull_meV_per_atom": 42, "magnetic_order": "antiferromagnetic"}, "notes_on_the_results": {"notes": ["The plasma frequency is 2.32 eV along b, 1.78 at 10° from [101] and 1.19 at 9° from [10−1], with a root mean square of 1.82. On their own k-mesh, these sums have 0.78 states per eV and atom at the Fermi level.", "The resistivity times λ is 20.1 × 10⁻¹⁶ Ω m² along b, 35.8 at 10° from [101] and 62.1 at 9° from [10−1], with a harmonic mean of 32.0."]}, "run_times": {"this_property": ["r²SCAN single point with band energies, 10 runs (20 atoms, 225 k-points, spin-polarised): from 66 s (bands at 56 k-points) to 2.6 min (bands at 320 k-points) on 16 vCPUs, summing to 20 min.", "BoltzTraP2, band interpolation and Boltzmann transport, 4 runs (20 atoms): from 4 s (24 bands, 56 irreducible k-points) to 12 s (26 bands, 918 irreducible k-points) on 4 vCPUs (AMD EPYC), summing to 25 s.", "Together these used 5.3 vCPU-hours."]}}